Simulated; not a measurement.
{"material": "amorphous Al₀.₆P₀.₄O₁.₁₆N₀.₅ on 4H-SiC", "family": "amorphous insulators on GaN and silicon carbide", "design": {"channel": "4H-SiC", "host": "Al", "guest": "P", "share": 0.4, "nitrogen": 0.3}, "what": "one cell of amorphous Al₀.₆P₀.₄O₁.₁₆N₀.₅", "formula": "Al27N23O51P18", "method": "Quenched from the melt with the learned potential PET-MAD, which also gave the vibrations, and relaxed with its cell in r²SCAN (our DFT code). The gap with vibrations is from one snapshot, so its difference from the gap at rest is noisy. A gap is at Γ. It passes over one filled level for every 20 anions, and up to as many empty ones that are spread over fewer than ten atoms. The optical permittivity is from r²SCAN in VASP.", "check_against_measurements": {"summary": "Barriers for holes were compared with 18 photoemission values from three groups, mostly of simple oxides on GaN. A change of insulator within one group's values was 0.63 eV off, against 1.03 eV for predicting no change, but among the metal oxides alone it was hardly better than predicting no change. Barriers for electrons failed the same check (1.6 eV off, no better than no change), and oxynitrides, the interface's own dipole and the other properties are unchecked.", "properties": {"barrier for holes": {"bar": "missed, with an error in a change of 0.63 eV, where 0.5 was allowed and predicting no change gives 1.03", "least_change_taken_as_resolved": "0.65 eV"}}, "failed": {"barrier for electrons": "an error in a change of 1.63 eV, against a bar of 0.50 and 1.60 for predicting no change"}}, "known_limit": "Against 12 measured cases on GaN and SiC, ten of this method's conduction edges were within about 0.8 eV, as often high as low. MgO's was about 3 eV too low, and that of an oxide of Al and Ti 1.5 eV too high. So a change in the barrier for electrons between insulators was no better than predicting none.", "caveats": ["By our own rule, a cell is partly crystallised if its cations' strongest Bragg peak is over half a perfect crystal's. Glassy ones have 0.15 to 0.4 of it, and some lie between.", "The hybrid's gaps of these glasses can miss those of real films by about 2 eV either way. Silica's is 9.9 eV against a measured 8.9 (Afanas'ev and Stesmans, 2000), and MgO's barriers on GaN are 2.3 eV for holes and 0.1 for electrons, against a measured 1.2 and 2.8 (Supardan and colleagues, 2019)."], "quench_ps": 13.8, "partly_crystallised": false, "density_g_cm3": 2.584, "optical_permittivity_zz": 2.73, "gap_ev": {"r2scan": 3.656, "hse06": 4.608, "dielectric_dependent_pbe0": 6.405, "dielectric_dependent_pbe0_with_vibrations": 6.046}, "cations": {"Al": {"anions_around": 4.259, "median_bond_angstrom": 1.821}, "P": {"anions_around": 3.889, "median_bond_angstrom": 1.551}}, "largest_force_left_ev_angstrom": 0.046, "structure_from_learned_potential": {"lattice_angstrom": [[11.58, 0.0, 0.0], [0.0, 11.58, 0.0], [0.0, 0.0, 11.58]], "sites_fractional": [["Al", 0.8161, 0.4553, 0.5061], ["N", 0.6059, 0.8567, 0.2197], ["Al", 0.6498, 0.9138, 0.5884], ["O", 0.3467, 0.0031, 0.4978], ["N", 0.3161, 0.6308, 0.3743], ["N", 0.2498, 0.8972, 0.672], ["O", 0.8177, 0.5764, 0.4164], ["Al", 0.492, 0.1381, 0.9598], ["O", 0.2879, 0.2864, 0.3215], ["Al", 0.4677, 0.0934, 0.4757], ["N", 0.2668, 0.447, 0.962], ["O", 0.3756, 0.8526, 0.847], ["N", 0.2059, 0.9867, 0.8767], ["N", 0.3415, 0.3797, 0.7346], ["P", 0.2328, 0.0504, 0.0062], ["N", 0.4892, 0.4861, 0.8757], ["O", 0.8042, 0.6589, 0.2181], ["N", 0.2257, 0.8214, 0.4542], ["O", 0.0028, 0.8507, 0.4173], ["O", 0.1355, 0.2465, 0.5012], ["O", 0.9708, 0.4221, 0.4785], ["O", 0.1291, 0.7725, 0.2629], ["O", 0.7886, 0.78, 0.394], ["O", 0.0793, 0.6476, 0.4404], ["O", 0.4397, 0.2701, 0.8963], ["Al", 0.7116, 0.2913, 0.3523], ["P", 0.9141, 0.5222, 0.7328], ["N", 0.7539, 0.3563, 0.1092], ["Al", 0.9944, 0.2887, 0.4091], ["Al", 0.6666, 0.9108, 0.0831], ["P", 0.0995, 0.7675, 0.3922], ["O", 0.0187, 0.5526, 0.6595], ["P", 0.3042, 0.9458, 0.7881], ["O", 0.3592, 0.0894, 0.014], ["O", 0.5487, 0.6988, 0.8761], ["O", 0.859, 0.6484, 0.765], ["Al", 0.5552, 0.514, 0.4196], ["P", 0.3422, 0.5469, 0.2615], ["O", 0.4283, 0.6276, 0.7073], ["O", 0.2289, 0.4567, 0.5299], ["O", 0.635, 0.5668, 0.733], ["Al", 0.5344, 0.054, 0.7289], ["Al", 0.6908, 0.4254, 0.7475], ["O", 0.7187, 0.1573, 0.4322], ["P", 0.2411, 0.9408, 0.5468], ["O", 0.8537, 0.8488, 0.8264], ["N", 0.8208, 0.4518, 0.6614], ["N", 0.191, 0.9813, 0.1121], ["P", 0.6204, 0.31, 0.1228], ["O", 0.9344, 0.4744, 0.8513], ["Al", 0.6971, 0.2197, 0.917], ["O", 0.9265, 0.1496, 0.1277], ["N", 0.6651, 0.3964, 0.4663], ["O", 0.9766, 0.0174, 0.949], ["Al", 0.1082, 0.8575, 0.1333], ["Al", 0.4134, 0.4874, 0.0247], ["Al", 0.8761, 0.8396, 0.5044], ["P", 0.237, 0.4375, 0.8263], ["Al", 0.0674, 0.132, 0.5767], ["Al", 0.535, 0.3467, 0.5611], ["N", 0.564, 0.3334, 0.7137], ["O", 0.0006, 0.8025, 0.0528], ["P", 0.5224, 0.5976, 0.7953], ["Al", 0.5326, 0.6994, 0.2097], ["Al", 0.0838, 0.5162, 0.527], ["O", 0.1525, 0.1645, 0.9653], ["O", 0.8195, 0.5714, 0.0191], ["O", 0.581, 0.9073, 0.7303], ["O", 0.7461, 0.7885, 0.6375], ["N", 0.7967, 0.9752, 0.5358], ["O", 0.9508, 0.7966, 0.6336], ["N", 0.6091, 0.1953, 0.0457], ["N", 0.4318, 0.2511, 0.4775], ["O", 0.2217, 0.546, 0.7496], ["N", 0.2261, 0.4803, 0.2391], ["O", 0.8621, 0.302, 0.3152], ["N", 0.6144, 0.6366, 0.3415], ["O", 0.438, 0.4586, 0.3222], ["O", 0.562, 0.9311, 0.9784], ["Al", 0.3385, 0.5149, 0.6404], ["N", 0.5897, 0.2773, 0.2581], ["P", 0.7492, 0.664, 0.3463], ["P", 0.8199, 0.0958, 0.4857], ["P", 0.1972, 0.3485, 0.2368], ["O", 0.209, 0.2894, 0.1228], ["O", 0.7605, 0.776, 0.0369], ["P", 0.852, 0.7737, 0.7192], ["P", 0.751, 0.6536, 0.0901], ["O", 0.5696, 0.0619, 0.5833], ["O", 0.1316, 0.3543, 0.8317], ["O", 0.6233, 0.6322, 0.1025], ["O", 0.0765, 0.3194, 0.2838], ["O", 0.4641, 0.485, 0.541], ["O", 0.5857, 0.8685, 0.4546], ["N", 0.9368, 0.1578, 0.4876], ["O", 0.7362, 0.3637, 0.8774], ["O", 0.5191, 0.3971, 0.0934], ["Al", 0.4491, 0.3021, 0.3211], ["Al", 0.8473, 0.4231, 0.9767], ["O", 0.9819, 0.3629, 0.0464], ["N", 0.4243, 0.8232, 0.3147], ["P", 0.8805, 0.0846, 0.0217], ["N", 0.8008, 0.9812, 0.053], ["Al", 0.2717, 0.311, 0.4847], ["O", 0.5147, 0.0337, 0.3404], ["Al", 0.8879, 0.8652, 0.9798], ["Al", 0.5255, 0.8461, 0.8616], ["P", 0.3313, 0.7609, 0.384], ["Al", 0.1375, 0.3325, 0.9901], ["N", 0.4044, 0.6066, 0.1556], ["O", 0.8395, 0.173, 0.9311], ["O", 0.6021, 0.1249, 0.8394], ["O", 0.1337, 0.0093, 0.5174], ["Al", 0.8939, 0.2974, 0.1608], ["P", 0.4608, 0.3609, 0.8045], ["O", 0.0448, 0.1247, 0.7193], ["P", 0.5426, 0.9036, 0.3325], ["Al", 0.0796, 0.0816, 0.8525], ["O", 0.3872, 0.052, 0.7634]]}, "structure_after_r2scan": {"lattice_angstrom": [[11.41, -0.07, 0.094], [-0.07, 11.887, -0.084], [0.094, -0.084, 11.488]], "sites_fractional": [["Al", 0.8183, 0.4568, 0.5036], ["N", 0.6087, 0.8476, 0.2233], ["Al", 0.6482, 0.9135, 0.588], ["O", 0.3441, 0.0007, 0.4978], ["N", 0.3176, 0.6278, 0.3808], ["N", 0.2408, 0.8977, 0.6716], ["O", 0.8212, 0.5748, 0.4152], ["Al", 0.4858, 0.1569, 0.9587], ["O", 0.2882, 0.2866, 0.3229], ["Al", 0.467, 0.0909, 0.4755], ["N", 0.2646, 0.4473, 0.9636], ["O", 0.3713, 0.8532, 0.8433], ["N", 0.2028, 0.9877, 0.88], ["N", 0.3403, 0.3812, 0.7328], ["P", 0.2305, 0.0538, 0.0085], ["N", 0.489, 0.4888, 0.8763], ["O", 0.8084, 0.6593, 0.2194], ["N", 0.2214, 0.8184, 0.4556], ["O", 0.9997, 0.8464, 0.4123], ["O", 0.1351, 0.2443, 0.5022], ["O", 0.9732, 0.4213, 0.4734], ["O", 0.1324, 0.7731, 0.2584], ["O", 0.787, 0.7741, 0.3991], ["O", 0.0769, 0.647, 0.4314], ["O", 0.4331, 0.2803, 0.8967], ["Al", 0.7109, 0.2886, 0.3539], ["P", 0.9184, 0.5311, 0.7293], ["N", 0.7565, 0.3636, 0.1092], ["Al", 0.994, 0.2868, 0.4092], ["Al", 0.6672, 0.9008, 0.085], ["P", 0.097, 0.7655, 0.3876], ["O", 0.0227, 0.5616, 0.6512], ["P", 0.2994, 0.9443, 0.7873], ["O", 0.3593, 0.0931, 0.0122], ["O", 0.544, 0.699, 0.8743], ["O", 0.8618, 0.6543, 0.7612], ["Al", 0.558, 0.5097, 0.421], ["P", 0.3424, 0.543, 0.2674], ["O", 0.4279, 0.6234, 0.7059], ["O", 0.2277, 0.4552, 0.5283], ["O", 0.6378, 0.5672, 0.7338], ["Al", 0.5331, 0.0499, 0.7314], ["Al", 0.6949, 0.4299, 0.7495], ["O", 0.7152, 0.1557, 0.4306], ["P", 0.2354, 0.9395, 0.5453], ["O", 0.8553, 0.8495, 0.8287], ["N", 0.8247, 0.4583, 0.66], ["N", 0.1896, 0.9895, 0.1179], ["P", 0.621, 0.3181, 0.1227], ["O", 0.9407, 0.487, 0.8487], ["Al", 0.6982, 0.224, 0.9115], ["O", 0.919, 0.1542, 0.1238], ["N", 0.6673, 0.3951, 0.4671], ["O", 0.9738, 0.0182, 0.949], ["Al", 0.1129, 0.8623, 0.1334], ["Al", 0.4124, 0.4888, 0.0274], ["Al", 0.874, 0.8405, 0.506], ["P", 0.2338, 0.4366, 0.8277], ["Al", 0.0664, 0.1296, 0.5741], ["Al", 0.5363, 0.3455, 0.5625], ["N", 0.5675, 0.3377, 0.7156], ["O", 0.0071, 0.8084, 0.0493], ["P", 0.5219, 0.5976, 0.7949], ["Al", 0.5347, 0.6948, 0.2137], ["Al", 0.0846, 0.5188, 0.5172], ["O", 0.1512, 0.1645, 0.9669], ["O", 0.8257, 0.5734, 0.0194], ["O", 0.5813, 0.9083, 0.732], ["O", 0.7498, 0.7935, 0.6372], ["N", 0.7949, 0.9758, 0.5292], ["O", 0.9563, 0.8035, 0.6328], ["N", 0.6073, 0.2087, 0.0416], ["N", 0.4324, 0.248, 0.4793], ["O", 0.2185, 0.5419, 0.7533], ["N", 0.2244, 0.4762, 0.2463], ["O", 0.8616, 0.2981, 0.3144], ["N", 0.6147, 0.631, 0.3439], ["O", 0.4376, 0.4569, 0.3245], ["O", 0.5643, 0.9163, 0.9813], ["Al", 0.3363, 0.5127, 0.6401], ["N", 0.5892, 0.2805, 0.2571], ["P", 0.7511, 0.6606, 0.3489], ["P", 0.8166, 0.0947, 0.4821], ["P", 0.1993, 0.3464, 0.2377], ["O", 0.218, 0.2917, 0.1212], ["O", 0.7686, 0.7744, 0.0401], ["P", 0.8563, 0.7774, 0.7194], ["P", 0.7566, 0.6551, 0.0908], ["O", 0.5681, 0.0583, 0.5842], ["O", 0.1305, 0.3508, 0.8326], ["O", 0.6266, 0.6328, 0.1017], ["O", 0.076, 0.3133, 0.2804], ["O", 0.4645, 0.4789, 0.5426], ["O", 0.5819, 0.8633, 0.4586], ["N", 0.934, 0.1587, 0.4876], ["O", 0.7453, 0.3639, 0.8749], ["O", 0.5191, 0.4022, 0.096], ["Al", 0.448, 0.303, 0.323], ["Al", 0.8533, 0.429, 0.9761], ["O", 0.9845, 0.3633, 0.0445], ["N", 0.4229, 0.8183, 0.3192], ["P", 0.8742, 0.0832, 0.0209], ["N", 0.7988, 0.9797, 0.0585], ["Al", 0.2716, 0.3105, 0.4893], ["O", 0.518, 0.0243, 0.3422], ["Al", 0.8923, 0.8695, 0.9816], ["Al", 0.5226, 0.8428, 0.8614], ["P", 0.3298, 0.7555, 0.389], ["Al", 0.1395, 0.3301, 0.991], ["N", 0.4046, 0.6024, 0.16], ["O", 0.834, 0.1637, 0.9257], ["O", 0.595, 0.1303, 0.8389], ["O", 0.1283, 0.0063, 0.5139], ["Al", 0.8938, 0.2988, 0.1588], ["P", 0.4601, 0.3665, 0.8039], ["O", 0.0459, 0.1216, 0.7185], ["P", 0.5425, 0.8969, 0.3354], ["Al", 0.079, 0.0817, 0.8525], ["O", 0.3832, 0.0475, 0.7601]]}, "run_times": ["r²SCAN and HSE06 on the channel's crystal in our DFT code (8 atoms): 8 s on 16 vCPUs (Intel Xeon).", "melt, quench and vibrations of the glass with PET-MAD, 6 runs (119 atoms): 1,850 to 2,402 s each on 4 vCPUs (AMD EPYC).", "r²SCAN relaxation of the glass in our DFT code, with no result: 1,349 s on 16 vCPUs (Intel Xeon).", "r²SCAN relaxation of the glass in our DFT code, 5 runs (119 atoms): 199 to 255 s each on 16 vCPUs (AMD EPYC, Intel Xeon).", "levels of the glass in our DFT code, once with HSE06 and twice with dielectric-dependent PBE0, 5 runs (119 atoms): 127 to 495 s each on 16 vCPUs (AMD EPYC, Intel Xeon).", "melt and quench of the insulator on the channel with PET-MAD, 10 runs (298 atoms): 1,329 to 3,364 s each on 16 vCPUs (AMD EPYC).", "r²SCAN relaxation of the stack in our DFT code, 10 runs (394 atoms): 224 to 762 s each on 16 vCPUs (AMD EPYC, Intel Xeon)."]}